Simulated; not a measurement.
{"material": "amorphous SiO₂/largely crystalline HfO₂ with an oxide layer of Gd", "family": "dipole layers between amorphous silica and largely crystalline hafnia", "design": {"dopant": "Gd", "codopant": null, "share": 50}, "added_cations_1e14_per_cm2": {"Gd": 7.26}, "method": "Learned potentials made this structure. NEP89 quenched the two films, and PET-MAD relaxed them, and then, with every mass set to 25 u, melted the middle of the stack at 5000 K, held it at 3200 K for 4.5 ps, cooled it to 1400 K in 9 ps and then to 100 K, and relaxed it. r²SCAN in VASP at 420 eV (PAW, Γ point, dipole correction) then relaxed it for up to 12 steps, towards 0.12 eV/Å. Atoms tagged 0 stayed where the potentials put them, and those tagged 2 moved as one body. A threshold shift is the vacuum step of a blank, which is the same stack with a layer of HfO₂, less this stack's. The learned potential is poor for open 4f shells, so it melted Y in place of Gd, and only the DFT relaxation tells the two apart. There Gd is trivalent, with its 4f electrons held in the core, so their levels are left out of the gap. Our DFT code has no PAW file of Eu, Gd or Yb with 4f in the core, so VASP calculated these cells. The undoped ones are our DFT code's.", "check_against_measurements": {"summary": "This method missed its check against measured shifts twice. At first, against the stack with no layer, only three of La, Al, Y, Mg and Sc had the right sign, where four were asked. The blank was brought in after that, and Ti, Ta, Sr and three lanthanides were tried, the last with Y standing in for them in the melt. Differences between layers were then 0.32 V off (root mean square), where 0.25 was allowed and predicting no change gives 0.44. Against the blank, ten of the 11 shifts were too negative, and two of the three measured as positive weren't reproduced. The most negative shift was about twice the largest reported for it, and for the four new elements with negative measured shifts, differences were no better than predicting none. So the check supports a large change's direction, and not its size. Most measured doses are unknown, and two values are inferred from abstracts. The other elements, and the gap, thickness and energy, are unchecked.", "properties": {"threshold shift": {"bar": "missed, with differences between layers 0.32 V off, where 0.25 was allowed and predicting no change gives 0.44, and two of three measured positive shifts not reproduced", "least_change_taken_as_resolved": "0.75 V"}}}, "limits": "There is no silicon channel, gate metal or fixed charge, and the layer was put at the interface by hand. The potentials have no explicit long-range electrostatics. PET-MAD's energies favour large dipoles more than r²SCAN's do, so it probably exaggerates differences between layers. The slab's free faces can set its gap. The melt's height is fixed by an assumed volume for each oxide, which the added thickness mostly repeats.", "zero_of_the_shifts": "The blank only adds HfO₂ to HfO₂, which should shift nothing, yet its vacuum step lies 0.26 ± 0.05 V from that of the stack with no layer, for an unknown cause. So the zero of these shifts is unsure by about that much, and those from the blank were mostly more negative than the measured ones.", "cells": 127, "threshold_shift_V": {"mean": -0.396, "standard_error": 0.07}, "added_thickness_angstrom": {"mean": 2.645, "standard_error": 0.026}, "slab_gap_r2SCAN_plus_HSE06_opening_eV": {"mean": 4.931, "standard_error": 0.041}, "energy_per_cation_from_crystalline_oxide_eV": {"mean": -0.181, "standard_error": 0.033}, "single_cells_shifts_V": [-0.67, -0.44, -1.26, -1.45, -0.06, 0.51, 0.01, -0.3, -0.35, -0.06, -1.01, 0.21, -1.15, -0.97, -0.27, 0.9, -1.55, -0.19, 0.62, -0.56, -0.4, -0.21, 0.59, 0.51, 1.49, 0.42, 0.1, -1.88, -1.56, -0.37, -0.19, -0.43, -1.28, 0.91, -0.15, -1.52, -0.42, -1.3, -0.86, -0.98, -0.14, -1.12, -1.03, 0.22, -1.58, -1.29, 0.13, -0.02, -0.83, -0.63, -0.78, -0.56, -0.43, -0.29, -0.24, -0.26, 0.0, -1.0, 0.6, 0.38, -0.98, -0.91, 0.05, 0.23, 1.08, 0.18, 0.09, 0.24, -0.48, -0.22, -0.92, 0.69, 0.31, -1.49, -1.36, -0.51, -0.21, -1.35, 0.22, -1.29, -0.99, -0.99, -0.72, 0.34, -3.11, -0.32, -0.23, -1.65, 0.18, 0.1, -0.4, -0.49, -0.9, 1.19, 0.58, -2.03, 0.86, 0.04, -0.1, -1.51, -0.17, -0.81, 0.42, -1.23, -0.96, 0.7, -0.31, -0.49, -0.38, 0.31, -2.35, -1.18, -0.9, 0.71, -1.65, 0.08, -0.77, -0.65, 0.67, -0.11, -0.19, 0.55, -0.09, -1.05, -0.49, 0.73, 0.55], "report": "Means over 127 cells, each ± its standard error. Learned potentials melted, quenched and relaxed them, and r²SCAN relaxed their middles further.\nLeft out: 1 because the gap was under 0.2 eV.\nThreshold shift from the blank: −0.40 ± 0.07 V. Single cells scatter by 0.79 V, with quartiles of −0.98, −0.32 and +0.15 V.\nThat is a dipole of −0.14 ± 0.03 D for each added cation, counted positive where the hafnia's side is positive.\nFrom the stack with no layer, the shift would be −0.13 ± 0.07 V. The check against measurements didn't settle which zero is better.\nFormal ionic charges on the same atoms, with no electronic screening, would give −0.42 ± 0.30 V from the blank.\nMeasured with Gd alone, in other stacks: about −0.35 V from a cap of unknown dose, though +0.11 V without the gate's silicon overlayer (Caraveo-Frescas et al., Applied Physics Letters, 2012).\nGd: effective coordination number 5.3, with Gd–O bonds of 2.29 Å. Of its oxygens, 46% also bind Si and 58% Hf. Its depths have a standard deviation of 2.0 Å.\nAgainst the stack with no layer, Si–O–Si bridges change by −2.7 ± 0.2 a cell, and oxygens on just one Si by +5.4 ± 0.4. Against the blank, whose HfO₂ itself opens about two bridges, they change by −0.7 ± 0.2 and +1.3 ± 0.4.\nThickness added to the stack with no layer: +2.64 ± 0.03 Å. The melt was held 2.77 Å taller, by an assumed 38.2 Å³ for each added cation with its oxygen, so this thickness mostly repeats an input.\nGap of the whole slab: 4.93 ± 0.04 eV, against 5.09 in the blank. It is r²SCAN's mean of 3.96 eV, plus the 0.97 eV that HSE06 adds in 4 of the cells.\nIn r²SCAN the highest filled state lies 93% on O, with 24% in the two unmelted outer layers. In r²SCAN the lowest empty state lies 61% on Hf, 21% on O, 13% on Gd, 5% on Si, with 61% in the two unmelted outer layers. A state's shares are of its weight inside VASP's PAW spheres, and another division would give other shares.\nEnergy to take in a cation from Gd₂O₃ (space group 206, relaxed in r²SCAN in VASP): −0.18 ± 0.03 eV. It includes what the fast quench leaves in the glass.\nThe learned potential is poor for open 4f shells, so it melted Y in place of Gd, and only the DFT relaxation tells the two apart. The undoped ones are our DFT code's.\nr²SCAN's root mean square force on the melted atoms was 0.31 eV/Å before it relaxed them. The largest force left in a cell has a median of 0.18 eV/Å, and is at most 1.67.", "run_times": ["melt and quench of 2 cells with the learned potential PET-MAD, 64 runs (164 atoms): 2,354 to 4,982 s each on 4 vCPUs (AMD EPYC, Intel Xeon).", "r²SCAN relaxation in VASP, 128 runs (164 atoms): 1,077 to 14,718 s each on 16 vCPUs (AMD EPYC, Intel Xeon).", "HSE06 single point in VASP, 4 runs (164 atoms): 1,086 to 1,858 s each on 16 vCPUs (AMD EPYC)."]}